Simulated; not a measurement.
{"material": "AlN with B on 25% of the cation sites, with the dopants in quasi-random arrangement 2, stress-free", "series": ["AlN with 12 B on cation sites, in a cell of 48 formula units, stress-free: the dopants' arrangement changes", "AlN with 12 X on cation sites, in a cell of 48 formula units, with the dopants in quasi-random arrangement 2, stress-free: the element X changes", "AlN with n B on cation sites, in a cell of 48 formula units, with the dopants in quasi-random arrangement 2, stress-free: the number n changes"], "method": "Plane-wave PAW DFT in our DFT code, with static nuclei, in a neutral periodic cell of 48 formula units, Al36B12N48. Structures were searched with the learned potential PET-MAD, which also proposed the steps, and relaxed on r²SCAN+rVV10's forces at the k-point (¼, ¼, ¼). Values in r²SCAN, PBEsol and LDA are each relaxed again in that functional, on its own lattice, and HSE06's are single points on the r²SCAN+rVV10 structures. Energies, gaps and charges are taken on four k-points that include Γ, after a search for lower electronic states, which also tries spin in the main method, and in the others if the gap is narrow. A gap is between the last filled and the first empty level there, a defect's included. The smooth cutoff is centred at 570 eV, or 510 eV in HSE06. The cell's size and c/a are free, and it keeps its hexagonal shape. The cations are in one fixed quasi-random arrangement. Coordinations are Hoppe's effective ones, with their weighted bond lengths. The dopants' and vacancies' sites aren't searched again in the reversed state, so it can differ in energy. Uniform reversal is a climbing elastic band on which the columns of atoms along c are held in step. The atoms are otherwise free. A barrier is its top over the starting state. That top wasn't tested for a second unstable direction, so a lower way may lie beside it. The polarisation is half the charge that a reversal moves along c, by Berry phases. Those phases, and the images' and the reversed state's energies, are at (¼, ¼, ¼). The steepest slope is the field along c at which the band's own path would run downhill throughout. Nothing is relaxed in a field, so it only estimates the intrinsic coercive field. Real films switch by nuclei and moving walls, at lower fields. The free path holds no atoms, and its barrier depends on the cell's size. It was searched with PET-MAD, on which its way between the saddles rests. The other methods have only the saddle that is highest in the main one.", "known_errors": ["The checks against measurements give mean differences, for r²SCAN+rVV10 unless another method is named. Our marks were set beforehand. A value's is in brackets, and changes between compositions or stresses have to be within 50% of their size, with 80% going the right way.", "The polarisation, against the remanent one of AlScN, AlBN, AlYN, AlGdN, GaScN and ZnMgO films: 7% off on 15 values (mark 10%); the changes are 37% off; 6 of 6 go the right way. This met our marks.", "The steepest slope of a uniform reversal's energy against its polarisation, in stress-free cells, against alloy films' coercive fields: 4.0 times as large on 9 values (mark 50%). This missed our marks. In clamped AlScN it's 6 times. Films switch by nuclei and moving walls.", "That slope's relative changes, against those of coercive fields: the changes are 39% off; 12 of 14 go the right way. This met our marks.", "Barriers have no measured values. Other dopants weren't checked, nor the effects of vacancies.", "VASP's r²SCAN+rVV10 differs by 1% on 6 barriers (of 228 meV per formula unit on average).", "In undoped crystals, on 24 barriers (of 409 meV per formula unit on average), the differences from the RPA are 3% for r²SCAN+rVV10, 4% for r²SCAN, 8% for PBEsol, 4% for LDA and 2% for HSE06.", "The free path is searched twice, the second time harder, and the lower sound one is kept. ", "Our DFT code warns that the Berry phases' mesh is coarse, but 2×2×4 k-points changed 7 polarisations by 0.2% at most.", "Another quasi-random arrangement of the dopants changed 12 uniform barriers by 4% on average, and 19 meV per formula unit at most."], "starting_state": {"r²SCAN+rVV10": {"a_A": 2.976, "c_A": 4.771, "c_over_a": 1.603, "mean_u": 0.3811, "least_and_most_buckling_of_a_column_A": [0.46, 0.76], "volume_per_cation_site_A3": 18.3, "by_element": {"Al": {"coordination": 4.0, "bond_A": 1.87, "bader_charge_e": 2.5}, "B": {"coordination": 3.9, "bond_A": 1.644, "bader_charge_e": 2.19}, "N": {"coordination": 3.6, "bond_A": 1.78, "bader_charge_e": -2.42}}}, "gap_eV": {"r²SCAN+rVV10": 5.2, "HSE06": 5.98}}, "uniform_reversal": {"by the layered hexagonal structure": {"motion": "Each buckled layer flattens, and buckles the other way.", "barrier_meV_per_formula_unit": {"r²SCAN+rVV10": 323.4, "r²SCAN": 321.0, "PBEsol": 311.1, "LDA": 322.4, "HSE06": 325.6}, "polarisation_uC_per_cm2": {"r²SCAN+rVV10": 147.7, "r²SCAN": 147.4, "PBEsol": 146.7, "LDA": 149.0}, "steepest_slope_as_a_field_there_and_back_MV_per_cm": {"r²SCAN+rVV10": [32.6, 33.3], "r²SCAN": [32.2, 32.9], "PBEsol": [31.7, 32.2], "LDA": [33.2, 33.6]}, "reversed_state's_energy_meV_per_formula_unit": {"r²SCAN+rVV10": -0.8, "r²SCAN": -0.9, "PBEsol": -0.3, "LDA": -0.2}, "r²SCAN+rVV10": {"anions'_mean_travel_against_the_cations_A": 1.135, "effective_charge_of_an_anion_over_that_travel_e": -2.97, "images": {"charge_switched_uC_per_cm2": [0.0, 1.5, 8.5, 27.6, 60.1, 102.3, 148.5, 191.0, 230.3, 261.6, 282.7, 292.9, 295.5], "energy_meV_per_formula_unit": [0.0, 5.0, 22.9, 88.3, 199.6, 289.2, 323.7, 298.5, 219.1, 113.7, 35.7, 5.4, -0.8], "largest_force_left_eV_per_A": 0.03}}, "top": {"r²SCAN+rVV10": {"a_A": 3.055, "c_A": 4.595, "c_over_a": 1.504, "mean_u": 0.5006, "least_and_most_buckling_of_a_column_A": [-0.01, 0.01], "volume_per_cation_site_A3": 18.57, "by_element": {"Al": {"coordination": 3.8, "bond_A": 1.874, "bader_charge_e": 2.51}, "B": {"coordination": 3.0, "bond_A": 1.535, "bader_charge_e": 2.25}, "N": {"coordination": 2.7, "bond_A": 1.7, "bader_charge_e": -2.45}}}, "gap_eV": {"r²SCAN+rVV10": 3.73, "HSE06": 4.48}}}}, "lowest_free_path_found": {"search": "PET-MAD relaxed 10 paths, towards 1 reversed state. The one that was kept, by its r²SCAN+rVV10 top, began as the route by the layered hexagonal structure, taken by single columns. It has 24 high summits in PET-MAD, of which r²SCAN+rVV10 refined 1.", "barrier_meV_per_formula_unit": {"r²SCAN+rVV10": 77.5, "r²SCAN": 73.0, "PBEsol": 78.1, "LDA": 83.2, "HSE06": 74.8}, "r²SCAN+rVV10": {"barrier_eV_per_cell": 3.72, "barrier_over_the_lowest_uniform_one": 0.24, "columns_at_the_top": {"under a fifth of the way": 7, "on their way": 1, "over four fifths of the way": 16}}, "top": {"r²SCAN+rVV10": {"a_A": 3.006, "c_A": 4.787, "c_over_a": 1.593, "mean_u": 0.5429, "least_and_most_buckling_of_a_column_A": [-0.76, 0.72], "volume_per_cation_site_A3": 18.73, "by_element": {"Al": {"coordination": 3.9, "bond_A": 1.871, "bader_charge_e": 2.5}, "B": {"coordination": 3.7, "bond_A": 1.611, "bader_charge_e": 2.22}, "N": {"coordination": 3.3, "bond_A": 1.755, "bader_charge_e": -2.43}}}, "gap_eV": {"r²SCAN+rVV10": 4.35, "HSE06": 5.1}}}, "changes": {"from": "AlN with B on 25% of the cation sites, stress-free", "the barrier to uniform reversal by the layered hexagonal structure, in meV per formula unit": {"r²SCAN+rVV10": 22.8, "r²SCAN": 21.5, "PBEsol": 23.8, "LDA": 25.2, "HSE06": 22.2, "methods_agree_on_the_sign": "yes"}, "the barrier on the lowest free path found, in meV per formula unit": {"r²SCAN+rVV10": 13.3, "r²SCAN": 13.6, "PBEsol": 13.2, "LDA": 13.4, "HSE06": 14.6, "methods_agree_on_the_sign": "yes"}, "the polarisation that reverses by the layered hexagonal structure, in μC/cm²": {"r²SCAN+rVV10": 2.7, "r²SCAN": 2.6, "PBEsol": 2.6, "LDA": 2.5, "methods_agree_on_the_sign": "yes"}}, "r²SCAN+rVV10_structure_at_the_top_by_the_layered_hexagonal_structure": {"cell_A": [[9.166, 0.0, 0.0], [0.0, 10.584, 0.0], [0.0, 0.0, 9.189]], "fractional_positions": {"Al": "0.0024 0.9967 0.9463; 0.1654 0.2726 0.9629; 0.9960 0.1579 0.2102; 0.1710 0.4137 0.2457; 0.0070 0.9968 0.4919; 0.1801 0.2301 0.4747; 0.9925 0.1704 0.7278; 0.1709 0.4159 0.6945; 0.1773 0.7262 0.9629; 0.9965 0.6748 0.2364; 0.1657 0.9158 0.1944; 0.9985 0.4980 0.4724; 0.1798 0.7566 0.4764; 0.9980 0.6618 0.7070; 0.1893 0.9146 0.7416; 0.3404 0.1774 0.1721; 0.4980 0.2392 0.4730; 0.3538 0.1572 0.7671; 0.5017 0.4172 0.7159; 0.3353 0.6526 0.2333; 0.4990 0.9143 0.2052; 0.3449 0.5000 0.4808; 0.3646 0.6769 0.7081; 0.6517 0.0009 0.9757; 0.8230 0.2585 0.9795; 0.6577 0.1721 0.2186; 0.8277 0.4207 0.2305; 0.6560 0.9910 0.4558; 0.8259 0.2464 0.4588; 0.8181 0.4222 0.7102; 0.6587 0.5061 0.9745; 0.8233 0.7486 0.9587; 0.6642 0.6701 0.2215; 0.6529 0.5123 0.4705; 0.8199 0.7551 0.4824; 0.8212 0.9208 0.7223", "B": "0.0072 0.5102 0.9689; 0.3444 0.9451 0.9790; 0.4912 0.2727 0.9736; 0.4959 0.4134 0.2363; 0.3384 0.9898 0.4586; 0.3371 0.5035 0.9626; 0.5004 0.7338 0.0154; 0.4914 0.7564 0.4243; 0.5164 0.9197 0.7333; 0.6521 0.1640 0.7169; 0.8343 0.9156 0.2143; 0.6630 0.6861 0.7227", "N": "0.9782 0.9842 0.2150; 0.1637 0.2458 0.2103; 0.9980 0.1666 0.4783; 0.1743 0.4054 0.4693; 0.0130 0.9960 0.7239; 0.1770 0.2451 0.7278; 0.9980 0.1703 0.9599; 0.1683 0.4507 0.9723; 0.9985 0.5050 0.2531; 0.1722 0.7450 0.2167; 0.0001 0.6778 0.4787; 0.1930 0.9273 0.4677; 0.9964 0.4920 0.6889; 0.1773 0.7442 0.7232; 0.9955 0.6488 0.9653; 0.1800 0.9031 0.9685; 0.3357 0.0059 0.1555; 0.4911 0.2752 0.2443; 0.3413 0.1267 0.4716; 0.5067 0.4090 0.5034; 0.3708 0.9808 0.7833; 0.5201 0.2364 0.7034; 0.3520 0.2080 0.9683; 0.4800 0.4159 0.9471; 0.3563 0.4841 0.2464; 0.4909 0.7473 0.2258; 0.3579 0.6784 0.4680; 0.4768 0.9080 0.4406; 0.3333 0.5086 0.6984; 0.5351 0.7765 0.7149; 0.3606 0.6458 0.9748; 0.4888 0.8766 0.9977; 0.6893 0.9873 0.2039; 0.8345 0.2526 0.2113; 0.6647 0.1563 0.4368; 0.8190 0.4187 0.4728; 0.6427 0.0148 0.7285; 0.7973 0.2377 0.7282; 0.6296 0.1900 0.0008; 0.8589 0.4353 0.9685; 0.6408 0.4875 0.2160; 0.8342 0.7748 0.2186; 0.6430 0.6845 0.4395; 0.8287 0.9216 0.5045; 0.6583 0.5388 0.7281; 0.8133 0.7396 0.7227; 0.6479 0.6756 0.0044; 0.8261 0.9198 0.9334"}}, "run_times": ["one route's r²SCAN+rVV10 relaxations and elastic bands in our DFT code, with starts and steps from PET-MAD (96 atoms): 809 s on 4 vCPUs (AMD EPYC).", "a search for paths with PET-MAD, and its r²SCAN+rVV10 saddles in our DFT code (96 atoms): 2,937 s on 8 vCPUs (AMD EPYC).", "a search for paths with PET-MAD, and its r²SCAN+rVV10 saddles in our DFT code (96 atoms): 5,075 s on 16 vCPUs (Intel Xeon 6975P-C).", "r²SCAN+rVV10 single points in our DFT code, with a search for lower electronic states and Bader charges (96 atoms): 209 s on 16 vCPUs (Intel Xeon).", "the phases, bands and saddle relaxed again in r²SCAN, in our DFT code, with steps from PET-MAD (96 atoms): 509 s on 8 vCPUs (AMD EPYC 9755).", "r²SCAN single points in our DFT code, with a search for lower electronic states (96 atoms): 95 s on 16 vCPUs (Intel Xeon).", "the phases, bands and saddle relaxed again in PBEsol, in our DFT code, with steps from PET-MAD (96 atoms): 892 s on 8 vCPUs (Intel Xeon).", "PBEsol single points in our DFT code, with a search for lower electronic states (96 atoms): 41 s on 16 vCPUs (AMD EPYC).", "the phases, bands and saddle relaxed again in LDA, in our DFT code, with steps from PET-MAD (96 atoms): 331 s on 8 vCPUs (AMD EPYC).", "LDA single points in our DFT code, with a search for lower electronic states (96 atoms): 24 s on 16 vCPUs (AMD EPYC).", "HSE06 single points in our DFT code, with a search for lower electronic states (96 atoms): 791 s on 16 vCPUs (Intel Xeon 6975P-C).", "r²SCAN+rVV10 single points in our DFT code, with a search for lower electronic states and Berry phases (96 atoms): 77 s on 8 vCPUs (AMD EPYC).", "r²SCAN single points in our DFT code, with a search for lower electronic states and Berry phases (96 atoms): 58 s on 16 vCPUs (AMD EPYC).", "PBEsol single points in our DFT code, with a search for lower electronic states and Berry phases (96 atoms): 79 s on 16 vCPUs (AMD EPYC).", "LDA single points in our DFT code, with a search for lower electronic states and Berry phases (96 atoms): 45 s on 16 vCPUs (Intel Xeon)."]}